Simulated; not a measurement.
{"material": "amorphous Si₀.₇Ti₀.₃O₂ on InP", "family": "amorphous insulators on silicon, germanium and other cubic channels", "design": {"channel": "InP", "host": "Si", "guest": "Ti", "share": 0.3, "nitrogen": 0}, "what": "one periodic stack of amorphous Si₀.₇Ti₀.₃O₂ and InP(001), with two interfaces", "formula": "In48Ti15O112P40Si35", "method": "A stack is periodic, with two abrupt interfaces on InP(001), and has no native oxide, interlayer, hydrogen or fixed charge. Both of the channel's faces end in In. The insulator has just enough extra anions to take the electrons of the faces' cut bonds. The insulator was melted and quenched between the faces by the learned potential PET-MAD, with every mass set to 25 u, under restraints that keep the channel whole, its back bonds free of anions, the anions apart and the film unpolarised. Then r²SCAN relaxed it for up to about eight steps at one k-point, with the channel's inner planes held, and lined up the two sides by the potentials at their atoms. The insulator's edges are medians over 6 cells of the glass alone, which PET-MAD quenched and r²SCAN relaxed. They are from PBE0 with 1/ε∞ of exact exchange, in one snapshot of PET-MAD's zero-point and 300 K vibrations. The channel's edges are HSE06's at r²SCAN's lattice, with the valence edge raised as spin–orbit coupling raises r²SCAN's. The code is our DFT code, but for the channel's lattice and spin–orbit shift and the glass's ε∞, which are VASP's.", "check_against_measurements": {"summary": "This method failed its check, against internal photoemission from one group on 12 channels and photoemission from seven groups on silicon. Between channels, a change in the insulator's conduction edge over the channel's valence edge was 0.68 eV off (root mean square), where 0.5 was allowed and predicting no change gives 0.70. A change of insulator was 0.69 eV off for electrons, against 0.64, and 0.87 for holes, against 0.92. Without silica, both were about twice as far off as predicting no change. Against internal photoemission, the conduction edges of insulators other than silica lay 0.5 eV too low on silicon, on average, and 0.5 eV too high on germanium. Barriers for holes were 0.7 eV too high on average, and Al₂O₃'s and HfO₂'s on silicon 0.9 to 2.3 eV too high. Nine of the alloy channels weren't compared, SiGe among them. The channel's gap, which the barrier for electrons subtracts, is unchecked, as are the density, the permittivity and the bonds.", "properties": {}}, "caveats": ["The potential feels no long-range field, and it sets where the ions near the interface end up, and so the interface's dipole. Melting eight pairs again in r²SCAN moved their mean barriers by up to 0.7 eV, and the standard errors leave that out.", "A stack has a gap if r²SCAN gives it over 0.3 eV at its one k-point. The others are averaged in, and the mean is unsound if they are the majority.", "By our own rule, a cell is partly crystallised if its cations' strongest Bragg peak is over half a perfect crystal's. Glassy ones have 0.15 to 0.4 of it, and some lie between.", "The hybrid's gaps of these glasses can miss those of real films by about 2 eV either way. Silica's is 9.9 eV against a measured 8.9 (Afanas'ev and Stesmans, 2000)."], "this_stack": {"electron_barrier_ev": 3.142, "hole_barrier_ev": 2.741, "r2scan_gap_at_one_k_point_ev": 1.746}, "mean_of_all_stacks": {"electron_barrier_ev": 2.582, "hole_barrier_ev": 3.3, "percent_with_a_gap": 100.0}, "partly_crystallised": false, "strongest_bragg_peak_of_the_cations": 0.177, "mean_atom_of_the_channel_faces": {"bonds_to_insulator_anions": 2.375, "bonds_to_insulator_cations": 0.188, "bonds_along_the_face": 0.125, "share_with_under_four_bonds": 0.0}, "largest_force_left_ev_angstrom": 0.102, "quench_ps": 13.8, "structure_from_learned_potential": {"lattice_angstrom": [[11.81, 0.0, 0.0], [0.0, 11.81, 0.0], [0.0, 0.0, 33.995]], "sites_fractional": [["In", 0.0489, 0.037, 0.4366], ["In", 0.2483, 0.2221, 0.4344], ["In", 0.9787, 0.4781, 0.4274], ["In", 0.2227, 0.7378, 0.4318], ["In", 0.5067, 0.014, 0.4265], ["In", 0.7413, 0.2341, 0.4218], ["In", 0.4537, 0.4704, 0.4384], ["In", 0.7534, 0.7416, 0.4321], ["P", 0.129, 0.3664, 0.3916], ["P", 0.3756, 0.1252, 0.3839], ["P", 0.1159, 0.8781, 0.3884], ["P", 0.3672, 0.6222, 0.3932], ["P", 0.6093, 0.3795, 0.3932], ["P", 0.8865, 0.1145, 0.3896], ["P", 0.6294, 0.8705, 0.3914], ["P", 0.8672, 0.6171, 0.386], ["In", 0.0006, 0.2493, 0.3465], ["In", 0.2461, 0.9943, 0.3459], ["In", 0.9969, 0.7489, 0.3464], ["In", 0.2461, 0.4976, 0.3474], ["In", 0.4995, 0.2524, 0.3452], ["In", 0.7523, 0.996, 0.3469], ["In", 0.4973, 0.7466, 0.3485], ["In", 0.7396, 0.494, 0.346], ["P", 0.125, 0.125, 0.304], ["P", 0.375, 0.375, 0.304], ["P", 0.125, 0.625, 0.304], ["P", 0.375, 0.875, 0.304], ["P", 0.625, 0.125, 0.304], ["P", 0.875, 0.375, 0.304], ["P", 0.625, 0.625, 0.304], ["P", 0.875, 0.875, 0.304], ["In", 0.0, 0.0, 0.2605], ["In", 0.25, 0.25, 0.2605], ["In", 0.0, 0.5, 0.2605], ["In", 0.25, 0.75, 0.2605], ["In", 0.5, 0.0, 0.2605], ["In", 0.75, 0.25, 0.2605], ["In", 0.5, 0.5, 0.2605], ["In", 0.75, 0.75, 0.2605], ["P", 0.125, 0.375, 0.2171], ["P", 0.375, 0.125, 0.2171], ["P", 0.125, 0.875, 0.2171], ["P", 0.375, 0.625, 0.2171], ["P", 0.625, 0.375, 0.2171], ["P", 0.875, 0.125, 0.2171], ["P", 0.625, 0.875, 0.2171], ["P", 0.875, 0.625, 0.2171], ["In", 0.0, 0.25, 0.1737], ["In", 0.25, 0.0, 0.1737], ["In", 0.0, 0.75, 0.1737], ["In", 0.25, 0.5, 0.1737], ["In", 0.5, 0.25, 0.1737], ["In", 0.75, 0.0, 0.1737], ["In", 0.5, 0.75, 0.1737], ["In", 0.75, 0.5, 0.1737], ["P", 0.125, 0.125, 0.1303], ["P", 0.375, 0.375, 0.1303], ["P", 0.125, 0.625, 0.1303], ["P", 0.375, 0.875, 0.1303], ["P", 0.625, 0.125, 0.1303], ["P", 0.875, 0.375, 0.1303], ["P", 0.625, 0.625, 0.1303], ["P", 0.875, 0.875, 0.1303], ["In", 0.9982, 0.0036, 0.0903], ["In", 0.2555, 0.2513, 0.0846], ["In", 0.0022, 0.5034, 0.0861], ["In", 0.2507, 0.7476, 0.0885], ["In", 0.5067, 0.9947, 0.0875], ["In", 0.7454, 0.2551, 0.088], ["In", 0.4998, 0.5033, 0.0841], ["In", 0.7476, 0.7483, 0.0858], ["P", 0.1496, 0.4034, 0.0427], ["P", 0.3891, 0.1204, 0.0435], ["P", 0.1184, 0.875, 0.0504], ["P", 0.3923, 0.6553, 0.0452], ["P", 0.6307, 0.3751, 0.0413], ["P", 0.88, 0.1327, 0.048], ["P", 0.6248, 0.8729, 0.0404], ["P", 0.8722, 0.6239, 0.0405], ["In", 0.0085, 0.2737, 0.0153], ["In", 0.2536, 0.988, 0.0091], ["In", 0.9882, 0.769, 0.0045], ["In", 0.2911, 0.5394, 0.9955], ["In", 0.5212, 0.2331, 0.9985], ["In", 0.7573, 0.0045, 0.0057], ["In", 0.4746, 0.7997, 0.9873], ["In", 0.7634, 0.4877, 0.9952], ["O", 0.6261, 0.8486, 0.5808], ["O", 0.4006, 0.7376, 0.7736], ["O", 0.7942, 0.6351, 0.5565], ["Si", 0.3405, 0.3821, 0.506], ["O", 0.0805, 0.6321, 0.4473], ["O", 0.2625, 0.6357, 0.9467], ["O", 0.3138, 0.6084, 0.6474], ["Si", 0.9962, 0.6702, 0.483], ["O", 0.0629, 0.6859, 0.774], ["Ti", 0.7254, 0.1542, 0.9248], ["O", 0.1714, 0.6233, 0.7084], ["O", 0.4059, 0.3411, 0.545], ["O", 0.9945, 0.5047, 0.7366], ["O", 0.9781, 0.6994, 0.6022], ["Ti", 0.5147, 0.9766, 0.9088], ["Si", 0.9304, 0.9502, 0.9347], ["O", 0.4942, 0.9617, 0.9599], ["O", 0.1691, 0.5625, 0.8263], ["Si", 0.365, 0.8628, 0.7876], ["O", 0.477, 0.9748, 0.5991], ["O", 0.0345, 0.3679, 0.9048], ["Si", 0.9128, 0.461, 0.7722], ["O", 0.9073, 0.3954, 0.9735], ["Si", 0.7073, 0.5989, 0.7539], ["Ti", 0.6595, 0.2941, 0.6192], ["O", 0.575, 0.5902, 0.7661], ["O", 0.3985, 0.4052, 0.9859], ["O", 0.2995, 0.337, 0.614], ["Si", 0.5742, 0.5717, 0.9282], ["O", 0.413, 0.238, 0.7864], ["O", 0.7813, 0.1961, 0.495], ["O", 0.8803, 0.8928, 0.9754], ["O", 0.596, 0.6351, 0.8861], ["O", 0.6828, 0.6398, 0.475], ["Si", 0.3004, 0.641, 0.6932], ["O", 0.1011, 0.1208, 0.5374], ["O", 0.2856, 0.0068, 0.5282], ["O", 0.7977, 0.7265, 0.8857], ["Ti", 0.1756, 0.2452, 0.6164], ["Si", 0.2894, 0.0211, 0.7155], ["O", 0.1588, 0.1326, 0.9927], ["O", 0.9473, 0.0343, 0.6638], ["Si", 0.1885, 0.0321, 0.5604], ["Ti", 0.9175, 0.1841, 0.7697], ["O", 0.1567, 0.9992, 0.8547], ["O", 0.3783, 0.5074, 0.4908], ["O", 0.3388, 0.1487, 0.7233], ["O", 0.2313, 0.8363, 0.4796], ["Ti", 0.2643, 0.258, 0.8007], ["Ti", 0.6272, 0.0132, 0.5864], ["O", 0.8597, 0.353, 0.4519], ["O", 0.6145, 0.0945, 0.8962], ["O", 0.1788, 0.1785, 0.9155], ["Si", 0.7589, 0.8105, 0.8015], ["O", 0.8059, 0.8585, 0.6695], ["Ti", 0.0854, 0.2542, 0.5157], ["O", 0.8715, 0.8443, 0.8255], ["O", 0.0825, 0.7642, 0.9559], ["O", 0.5344, 0.2783, 0.7174], ["Si", 0.8127, 0.9936, 0.6583], ["O", 0.2865, 0.3729, 0.9215], ["O", 0.1597, 0.0221, 0.6996], ["Si", 0.0485, 0.6223, 0.8166], ["Ti", 0.1785, 0.3159, 0.8899], ["O", 0.1043, 0.2015, 0.6605], ["O", 0.7164, 0.6424, 0.7089], ["O", 0.3736, 0.3104, 0.4648], ["Si", 0.924, 0.3548, 0.5786], ["O", 0.9409, 0.33, 0.7807], ["Ti", 0.8224, 0.7096, 0.6785], ["Si", 0.6934, 0.085, 0.4955], ["Si", 0.0502, 0.0985, 0.6869], ["O", 0.1976, 0.1204, 0.7871], ["O", 0.205, 0.3523, 0.5131], ["O", 0.732, 0.417, 0.5122], ["O", 0.2894, 0.8494, 0.8265], ["O", 0.3773, 0.9756, 0.6818], ["O", 0.6541, 0.7856, 0.8311], ["O", 0.9957, 0.1528, 0.7263], ["O", 0.7795, 0.4827, 0.7614], ["O", 0.4238, 0.9472, 0.4715], ["O", 0.5349, 0.8602, 0.7211], ["Si", 0.3226, 0.6452, 0.6009], ["O", 0.381, 0.5338, 0.7995], ["Si", 0.5039, 0.8386, 0.6024], ["O", 0.7728, 0.1951, 0.7531], ["O", 0.2819, 0.3751, 0.8448], ["O", 0.6787, 0.1444, 0.9763], ["O", 0.762, 0.9698, 0.4869], ["O", 0.6064, 0.1629, 0.61], ["O", 0.0776, 0.2165, 0.4644], ["Si", 0.0494, 0.6302, 0.7298], ["O", 0.3359, 0.7721, 0.6954], ["O", 0.9139, 0.5564, 0.4863], ["O", 0.3669, 0.5278, 0.5811], ["Si", 0.1024, 0.1295, 0.9499], ["O", 0.8155, 0.2815, 0.9125], ["O", 0.6278, 0.0754, 0.5357], ["O", 0.9311, 0.4884, 0.5856], ["O", 0.6055, 0.8534, 0.901], ["O", 0.2954, 0.8445, 0.9737], ["O", 0.7783, 0.6934, 0.7784], ["O", 0.0136, 0.7004, 0.8537], ["O", 0.3029, 0.936, 0.7533], ["O", 0.3751, 0.9774, 0.8834], ["O", 0.2237, 0.8204, 0.9], ["O", 0.2221, 0.3881, 0.7759], ["O", 0.3871, 0.5729, 0.7223], ["Si", 0.2613, 0.9137, 0.8676], ["O", 0.2277, 0.1167, 0.5957], ["O", 0.4836, 0.2551, 0.9403], ["Ti", 0.0757, 0.7739, 0.5701], ["Si", 0.9312, 0.3247, 0.9328], ["Ti", 0.7676, 0.5693, 0.5101], ["Si", 0.4553, 0.1968, 0.7431], ["Si", 0.2641, 0.4749, 0.8115], ["O", 0.0053, 0.9783, 0.4888], ["O", 0.9525, 0.8747, 0.8968], ["Si", 0.6626, 0.7497, 0.877], ["O", 0.0629, 0.7025, 0.5213], ["O", 0.8034, 0.6178, 0.6352], ["O", 0.5217, 0.6576, 0.9599], ["O", 0.8342, 0.0454, 0.9258], ["O", 0.9289, 0.8591, 0.5531], ["Ti", 0.5835, 0.9503, 0.7592], ["O", 0.7661, 0.0103, 0.614], ["O", 0.1348, 0.9181, 0.5768], ["Si", 0.2929, 0.9573, 0.4837], ["O", 0.9343, 0.3297, 0.5273], ["O", 0.9901, 0.2117, 0.9552], ["O", 0.0489, 0.2995, 0.5864], ["Si", 0.1142, 0.0981, 0.825], ["O", 0.4132, 0.7437, 0.5882], ["O", 0.5548, 0.0958, 0.7449], ["O", 0.2268, 0.0497, 0.4537], ["O", 0.9009, 0.7681, 0.4708], ["O", 0.0545, 0.0046, 0.9422], ["Si", 0.4411, 0.8546, 0.6859], ["O", 0.2017, 0.6901, 0.5852], ["O", 0.7116, 0.2902, 0.6699], ["Si", 0.4389, 0.6089, 0.765], ["O", 0.1465, 0.2234, 0.844], ["Si", 0.8238, 0.3257, 0.4974], ["O", 0.4858, 0.4712, 0.9165], ["Si", 0.8757, 0.6126, 0.5955], ["Si", 0.4047, 0.3976, 0.5897], ["Ti", 0.6767, 0.1967, 0.7106], ["O", 0.8037, 0.3062, 0.5909], ["Si", 0.2141, 0.7632, 0.9439], ["O", 0.6928, 0.5192, 0.9434], ["Si", 0.91, 0.7827, 0.866], ["O", 0.5302, 0.3838, 0.6081], ["O", 0.9838, 0.0966, 0.8105], ["Ti", 0.8931, 0.8987, 0.5067], ["O", 0.9487, 0.5291, 0.8118], ["O", 0.5147, 0.8116, 0.6494], ["Si", 0.4154, 0.3742, 0.9393], ["O", 0.7282, 0.0631, 0.6882], ["O", 0.9601, 0.6977, 0.7023], ["O", 0.6255, 0.1216, 0.4544], ["O", 0.4824, 0.9302, 0.7979], ["O", 0.7275, 0.9137, 0.7725]]}, "structure_after_r2scan": {"lattice_angstrom": [[11.81, 0.0, 0.0], [0.0, 11.81, 0.0], [0.0, 0.0, 33.995]], "sites_fractional": [["In", 0.0559, 0.0315, 0.4395], ["In", 0.2524, 0.2183, 0.4363], ["In", 0.9801, 0.4726, 0.4288], ["In", 0.2275, 0.736, 0.434], ["In", 0.5112, 0.0129, 0.428], ["In", 0.7443, 0.2312, 0.4228], ["In", 0.4602, 0.469, 0.4404], ["In", 0.7551, 0.7374, 0.4329], ["P", 0.1322, 0.3631, 0.3932], ["P", 0.3783, 0.1234, 0.3851], ["P", 0.121, 0.8762, 0.3898], ["P", 0.3711, 0.6195, 0.3947], ["P", 0.6121, 0.3768, 0.3943], ["P", 0.8905, 0.111, 0.3915], ["P", 0.6324, 0.8689, 0.3921], ["P", 0.8706, 0.6135, 0.3868], ["In", 0.0006, 0.2483, 0.3474], ["In", 0.2473, 0.9949, 0.3463], ["In", 0.9982, 0.7494, 0.3473], ["In", 0.2469, 0.4978, 0.3483], ["In", 0.5, 0.2527, 0.3456], ["In", 0.7544, 0.9973, 0.3475], ["In", 0.4979, 0.7464, 0.349], ["In", 0.7401, 0.4938, 0.3465], ["P", 0.125, 0.125, 0.304], ["P", 0.375, 0.375, 0.304], ["P", 0.125, 0.625, 0.304], ["P", 0.375, 0.875, 0.304], ["P", 0.625, 0.125, 0.304], ["P", 0.875, 0.375, 0.304], ["P", 0.625, 0.625, 0.304], ["P", 0.875, 0.875, 0.304], ["In", 0.0, 0.0, 0.2605], ["In", 0.25, 0.25, 0.2605], ["In", 0.0, 0.5, 0.2605], ["In", 0.25, 0.75, 0.2605], ["In", 0.5, 0.0, 0.2605], ["In", 0.75, 0.25, 0.2605], ["In", 0.5, 0.5, 0.2605], ["In", 0.75, 0.75, 0.2605], ["P", 0.125, 0.375, 0.2171], ["P", 0.375, 0.125, 0.2171], ["P", 0.125, 0.875, 0.2171], ["P", 0.375, 0.625, 0.2171], ["P", 0.625, 0.375, 0.2171], ["P", 0.875, 0.125, 0.2171], ["P", 0.625, 0.875, 0.2171], ["P", 0.875, 0.625, 0.2171], ["In", 0.0, 0.25, 0.1737], ["In", 0.25, 0.0, 0.1737], ["In", 0.0, 0.75, 0.1737], ["In", 0.25, 0.5, 0.1737], ["In", 0.5, 0.25, 0.1737], ["In", 0.75, 0.0, 0.1737], ["In", 0.5, 0.75, 0.1737], ["In", 0.75, 0.5, 0.1737], ["P", 0.125, 0.125, 0.1303], ["P", 0.375, 0.375, 0.1303], ["P", 0.125, 0.625, 0.1303], ["P", 0.375, 0.875, 0.1303], ["P", 0.625, 0.125, 0.1303], ["P", 0.875, 0.375, 0.1303], ["P", 0.625, 0.625, 0.1303], ["P", 0.875, 0.875, 0.1303], ["In", 0.995, 0.0061, 0.0901], ["In", 0.2528, 0.2523, 0.0845], ["In", 0.9981, 0.5048, 0.0862], ["In", 0.2498, 0.7485, 0.0887], ["In", 0.5042, 0.9963, 0.0869], ["In", 0.7432, 0.2561, 0.0877], ["In", 0.4983, 0.5044, 0.0841], ["In", 0.7443, 0.7507, 0.0854], ["P", 0.1406, 0.4003, 0.0422], ["P", 0.3823, 0.1199, 0.0427], ["P", 0.1143, 0.8741, 0.051], ["P", 0.3868, 0.652, 0.0442], ["P", 0.6249, 0.3739, 0.0409], ["P", 0.8725, 0.1297, 0.047], ["P", 0.6168, 0.8701, 0.0398], ["P", 0.8645, 0.6209, 0.0403], ["In", 0.0011, 0.2683, 0.0139], ["In", 0.2456, 0.9874, 0.0087], ["In", 0.9813, 0.7684, 0.0063], ["In", 0.2757, 0.532, 0.9973], ["In", 0.5126, 0.2346, 0.9977], ["In", 0.7489, 0.0017, 0.0047], ["In", 0.4637, 0.7915, 0.9868], ["In", 0.756, 0.485, 0.994], ["O", 0.6237, 0.8398, 0.5841], ["O", 0.3797, 0.7207, 0.7747], ["O", 0.8065, 0.6364, 0.5543], ["Si", 0.346, 0.3742, 0.5074], ["O", 0.0844, 0.6307, 0.4479], ["O", 0.262, 0.634, 0.949], ["O", 0.3085, 0.5966, 0.6465], ["Si", 0.9987, 0.6649, 0.4834], ["O", 0.0517, 0.6754, 0.7712], ["Ti", 0.7115, 0.1439, 0.9234], ["O", 0.1586, 0.6066, 0.7059], ["O", 0.408, 0.3291, 0.5467], ["O", 0.9803, 0.4931, 0.7351], ["O", 0.9821, 0.6952, 0.6037], ["Ti", 0.503, 0.9647, 0.9057], ["Si", 0.9166, 0.939, 0.9337], ["O", 0.4879, 0.9481, 0.9569], ["O", 0.1582, 0.5541, 0.8241], ["Si", 0.3463, 0.8469, 0.7883], ["O", 0.472, 0.9662, 0.6003], ["O", 0.0203, 0.3589, 0.904], ["Si", 0.898, 0.452, 0.7708], ["O", 0.8966, 0.3875, 0.9727], ["Si", 0.6945, 0.5907, 0.7506], ["Ti", 0.6598, 0.288, 0.6196], ["O", 0.5628, 0.5843, 0.7643], ["O", 0.382, 0.3966, 0.9873], ["O", 0.3016, 0.3291, 0.6167], ["Si", 0.5655, 0.5632, 0.9286], ["O", 0.396, 0.2256, 0.7873], ["O", 0.7828, 0.1896, 0.5018], ["O", 0.8715, 0.8869, 0.976], ["O", 0.5825, 0.6238, 0.8859], ["O", 0.6851, 0.63, 0.4744], ["Si", 0.2885, 0.6274, 0.692], ["O", 0.1117, 0.1169, 0.5392], ["O", 0.2954, 0.0015, 0.531], ["O", 0.7849, 0.7112, 0.8831], ["Ti", 0.1773, 0.2367, 0.6191], ["Si", 0.2724, 0.0073, 0.7167], ["O", 0.1404, 0.125, 0.9926], ["O", 0.934, 0.0285, 0.6657], ["Si", 0.1967, 0.0266, 0.5624], ["Ti", 0.9001, 0.175, 0.7699], ["O", 0.1396, 0.9892, 0.8552], ["O", 0.3845, 0.5, 0.4933], ["O", 0.3208, 0.1351, 0.7248], ["O", 0.2429, 0.8315, 0.4823], ["Ti", 0.2465, 0.2452, 0.8006], ["Ti", 0.6219, 0.0046, 0.5869], ["O", 0.86, 0.3432, 0.4547], ["O", 0.5979, 0.0876, 0.8952], ["O", 0.1679, 0.1719, 0.9161], ["Si", 0.7461, 0.7995, 0.7991], ["O", 0.7953, 0.8503, 0.6705], ["Ti", 0.0904, 0.2491, 0.5169], ["O", 0.8564, 0.8338, 0.8244], ["O", 0.0744, 0.752, 0.9579], ["O", 0.5169, 0.2641, 0.7178], ["Si", 0.8012, 0.9851, 0.6594], ["O", 0.2688, 0.3698, 0.922], ["O", 0.1426, 0.0084, 0.7012], ["Si", 0.0374, 0.6136, 0.8139], ["Ti", 0.1641, 0.3082, 0.8896], ["O", 0.0988, 0.1919, 0.6622], ["O", 0.7037, 0.6273, 0.705], ["O", 0.3798, 0.304, 0.4662], ["Si", 0.9293, 0.3492, 0.5804], ["O", 0.9226, 0.3212, 0.7809], ["Ti", 0.8113, 0.6997, 0.6762], ["Si", 0.698, 0.0784, 0.4973], ["Si", 0.0383, 0.0913, 0.6881], ["O", 0.1783, 0.1086, 0.7875], ["O", 0.2094, 0.3472, 0.5138], ["O", 0.7376, 0.4124, 0.5155], ["O", 0.2688, 0.8348, 0.827], ["O", 0.3618, 0.9632, 0.6834], ["O", 0.642, 0.7632, 0.8275], ["O", 0.9841, 0.1469, 0.7275], ["O", 0.7649, 0.4749, 0.7604], ["O", 0.4336, 0.9462, 0.474], ["O", 0.5151, 0.8451, 0.7241], ["Si", 0.3221, 0.6345, 0.6004], ["O", 0.3716, 0.5148, 0.798], ["Si", 0.5, 0.8305, 0.6042], ["O", 0.7547, 0.1839, 0.7536], ["O", 0.2656, 0.3648, 0.8444], ["O", 0.6675, 0.1398, 0.9752], ["O", 0.7716, 0.9668, 0.4883], ["O", 0.6044, 0.1583, 0.6093], ["O", 0.0801, 0.2097, 0.4661], ["Si", 0.0369, 0.6173, 0.7274], ["O", 0.321, 0.7592, 0.6954], ["O", 0.92, 0.5482, 0.4865], ["O", 0.3664, 0.517, 0.5808], ["Si", 0.0873, 0.1212, 0.9489], ["O", 0.801, 0.2715, 0.9118], ["O", 0.6241, 0.0607, 0.5355], ["O", 0.9362, 0.4838, 0.5858], ["O", 0.5963, 0.8445, 0.8961], ["O", 0.2847, 0.8423, 0.9743], ["O", 0.7682, 0.6889, 0.7727], ["O", 0.0028, 0.692, 0.8512], ["O", 0.2844, 0.9215, 0.7543], ["O", 0.3599, 0.9665, 0.8822], ["O", 0.209, 0.8135, 0.9011], ["O", 0.2056, 0.3754, 0.7756], ["O", 0.3737, 0.5597, 0.7216], ["Si", 0.2445, 0.9033, 0.8675], ["O", 0.2321, 0.109, 0.5991], ["O", 0.4675, 0.253, 0.94], ["Ti", 0.0792, 0.77, 0.5708], ["Si", 0.9164, 0.3158, 0.9318], ["Ti", 0.7723, 0.5635, 0.5098], ["Si", 0.4379, 0.1835, 0.744], ["Si", 0.2511, 0.4628, 0.8103], ["O", 0.0172, 0.9661, 0.4914], ["O", 0.9375, 0.8581, 0.8972], ["Si", 0.6503, 0.7354, 0.874], ["O", 0.0621, 0.7, 0.5221], ["O", 0.7998, 0.6106, 0.6322], ["O", 0.534, 0.654, 0.9622], ["O", 0.8179, 0.0317, 0.9248], ["O", 0.9331, 0.8588, 0.556], ["Ti", 0.5643, 0.9384, 0.7614], ["O", 0.76, 0.0028, 0.6146], ["O", 0.1413, 0.9128, 0.5785], ["Si", 0.3023, 0.9539, 0.4861], ["O", 0.9389, 0.3233, 0.5296], ["O", 0.9746, 0.2026, 0.9542], ["O", 0.054, 0.2937, 0.5886], ["Si", 0.0951, 0.0877, 0.8255], ["O", 0.414, 0.7326, 0.5893], ["O", 0.5356, 0.0826, 0.7469], ["O", 0.2347, 0.0457, 0.4566], ["O", 0.9008, 0.7609, 0.4723], ["O", 0.0399, 0.9966, 0.9404], ["Si", 0.4263, 0.8428, 0.6873], ["O", 0.203, 0.682, 0.5843], ["O", 0.7005, 0.2813, 0.6715], ["Si", 0.4256, 0.5957, 0.7642], ["O", 0.1298, 0.2123, 0.8445], ["Si", 0.8261, 0.318, 0.5004], ["O", 0.4652, 0.473, 0.9195], ["Si", 0.8811, 0.6087, 0.5944], ["Si", 0.4052, 0.3877, 0.5909], ["Ti", 0.6605, 0.1852, 0.7106], ["O", 0.8103, 0.3007, 0.5945], ["Si", 0.2051, 0.7578, 0.9451], ["O", 0.6808, 0.4993, 0.9419], ["Si", 0.897, 0.7705, 0.8642], ["O", 0.5312, 0.3787, 0.6095], ["O", 0.964, 0.0888, 0.8119], ["Ti", 0.9002, 0.8917, 0.5087], ["O", 0.9362, 0.5216, 0.8099], ["O", 0.505, 0.8052, 0.6515], ["Si", 0.3975, 0.3708, 0.94], ["O", 0.7119, 0.0513, 0.6885], ["O", 0.9483, 0.6859, 0.7001], ["O", 0.6333, 0.1183, 0.4561], ["O", 0.4632, 0.9138, 0.8], ["O", 0.7107, 0.9087, 0.7737]]}, "definitions": "The barrier for holes is the channel's valence edge less the insulator's, and that for electrons is the insulator's conduction edge less the channel's. By our own rule, the glass's valence edge passes over one filled level for every 20 anions, which in oxides usually puts it 0.2 to 0.7 eV under the highest, and with nitrogen can put it further. Its conduction edge passes over up to as many empty levels that are spread over fewer than ten atoms.", "run_times": ["r²SCAN and HSE06 on the channel's crystal in our DFT code (8 atoms): 28 s on 16 vCPUs (AMD EPYC).", "melt, quench and vibrations of the glass with PET-MAD, 6 runs (111 atoms): 951 to 2,157 s each on 4 vCPUs (AMD EPYC, Intel Xeon).", "r²SCAN relaxation of the glass in our DFT code, 6 runs (111 atoms): 108 to 285 s each on 16 vCPUs (AMD EPYC).", "levels of the glass in our DFT code, once with HSE06 and twice with dielectric-dependent PBE0, 6 runs (111 atoms): 272 to 908 s each on 16 vCPUs (AMD EPYC, Intel Xeon).", "melt and quench of the insulator on the channel with PET-MAD, 10 runs (250 atoms): 1,313 to 2,666 s each on 16 vCPUs (AMD EPYC).", "r²SCAN relaxation of the stack in our DFT code, 10 runs (250 atoms): 185 to 471 s each on 16 vCPUs (AMD EPYC, Intel Xeon)."]}